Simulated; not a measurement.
{"material": "amorphous La₀.₇Zr₀.₃O₁.₆₅ on monolayer WS₂", "family": "amorphous insulators on monolayer channels", "design": {"channel": "WS2", "host": "La", "guest": "Zr", "share": 0.3, "nitrogen": 0}, "what": "one cell of amorphous La₀.₇Zr₀.₃O₁.₆₅", "formula": "La26Zr11O61", "method": "Quenched from the melt with the learned potential PET-MAD, which also gave the vibrations, and relaxed with its cell in r²SCAN (our DFT code). The gap with vibrations is from one snapshot, so its difference from the gap at rest is noisy. A gap is at Γ. It passes over one filled level for every 20 anions, and up to as many empty ones that are spread over fewer than ten atoms. The optical permittivity is from r²SCAN in VASP.", "check_against_measurements": {"summary": "This method failed its check, against 20 barriers for holes by photoemission on MoS₂ and WS₂ of one or more layers. A change of insulator was 1.31 eV off (root mean square), where 0.5 was allowed and predicting no change gives 1.28. The values were 1.0 eV off, and the worst, one each of TiO₂ and ZnO, 2.5 eV. Three changes of channel on silica were 0.95 eV off, against 0.57. Six conduction edges by internal photoemission were from 0.4 eV too low to 1.4 eV too high. These figures are from before hydrogen was tethered to the anions in the melt. The channel's gap, which the barrier for electrons subtracts, is unchecked, as are the density, the permittivity and the bonds.", "properties": {}}, "caveats": ["By our own rule, a cell is partly crystallised if its cations' strongest Bragg peak is over half a perfect crystal's. Glassy ones have 0.15 to 0.4 of it, and some lie between.", "The hybrid's gaps of these glasses can miss those of real films by about 2 eV either way. Silica's is 9.9 eV against a measured 8.9 (Afanas'ev and Stesmans, 2000)."], "quench_ps": 13.8, "partly_crystallised": false, "density_g_cm3": 5.779, "optical_permittivity_zz": 4.181, "gap_ev": {"r2scan": 4.078, "hse06": 5.102, "dielectric_dependent_pbe0": 5.755, "dielectric_dependent_pbe0_with_vibrations": 5.555}, "cations": {"La": {"anions_around": 6.769, "median_bond_angstrom": 2.49}, "Zr": {"anions_around": 5.727, "median_bond_angstrom": 2.092}}, "largest_force_left_ev_angstrom": 0.036, "structure_from_learned_potential": {"lattice_angstrom": [[11.688, 0.0, 0.0], [0.0, 11.688, 0.0], [0.0, 0.0, 11.688]], "sites_fractional": [["O", 0.1987, 0.3661, 0.7433], ["La", 0.9883, 0.3995, 0.0672], ["La", 0.6609, 0.5301, 0.908], ["La", 0.7983, 0.5929, 0.3443], ["O", 0.7693, 0.0377, 0.201], ["O", 0.4453, 0.7019, 0.3153], ["Zr", 0.6981, 0.2629, 0.4273], ["La", 0.2688, 0.5726, 0.0649], ["La", 0.3366, 0.8678, 0.2728], ["Zr", 0.8127, 0.8635, 0.2085], ["O", 0.6443, 0.3321, 0.9843], ["O", 0.7702, 0.5443, 0.7252], ["La", 0.0381, 0.063, 0.3903], ["La", 0.985, 0.3609, 0.399], ["O", 0.3681, 0.4672, 0.2575], ["O", 0.8188, 0.7103, 0.5224], ["O", 0.9962, 0.556, 0.4194], ["O", 0.2873, 0.7417, 0.958], ["La", 0.9975, 0.0363, 0.044], ["O", 0.08, 0.9248, 0.8904], ["La", 0.2713, 0.8979, 0.5726], ["La", 0.0155, 0.7459, 0.4981], ["O", 0.8559, 0.3805, 0.2359], ["O", 0.4701, 0.9317, 0.8353], ["O", 0.1446, 0.8692, 0.3753], ["Zr", 0.7458, 0.2127, 0.9069], ["O", 0.2494, 0.8465, 0.7503], ["O", 0.7827, 0.4001, 0.4886], ["O", 0.439, 0.8998, 0.1109], ["La", 0.9214, 0.3907, 0.7246], ["O", 0.9673, 0.9591, 0.2454], ["O", 0.6845, 0.8797, 0.0817], ["Zr", 0.0753, 0.8133, 0.2111], ["O", 0.6136, 0.5347, 0.2376], ["O", 0.607, 0.1644, 0.5269], ["O", 0.0063, 0.3145, 0.8887], ["La", 0.429, 0.1722, 0.4159], ["O", 0.2045, 0.6951, 0.2172], ["O", 0.4737, 0.3157, 0.6888], ["O", 0.5244, 0.5397, 0.7638], ["Zr", 0.8332, 0.2032, 0.2124], ["La", 0.6064, 0.8028, 0.4962], ["O", 0.2116, 0.1719, 0.3856], ["O", 0.5416, 0.3699, 0.4181], ["O", 0.6258, 0.0966, 0.9188], ["La", 0.1901, 0.2204, 0.6011], ["O", 0.1974, 0.6639, 0.5391], ["O", 0.0062, 0.2835, 0.5795], ["La", 0.4875, 0.1236, 0.7355], ["O", 0.829, 0.7358, 0.875], ["O", 0.0601, 0.6129, 0.0182], ["Zr", 0.8179, 0.7068, 0.6969], ["O", 0.8542, 0.1848, 0.3904], ["O", 0.6002, 0.6015, 0.4855], ["O", 0.6579, 0.2293, 0.2581], ["O", 0.6917, 0.7958, 0.3109], ["O", 0.0273, 0.5742, 0.6987], ["O", 0.1119, 0.1283, 0.7694], ["La", 0.2209, 0.2494, 0.1877], ["O", 0.8669, 0.0493, 0.8383], ["O", 0.014, 0.1914, 0.2153], ["O", 0.4602, 0.5055, 0.0141], ["O", 0.8595, 0.2081, 0.0393], ["O", 0.2781, 0.5847, 0.7735], ["La", 0.5296, 0.3631, 0.1458], ["La", 0.4347, 0.7311, 0.7819], ["La", 0.5695, 0.0468, 0.1608], ["Zr", 0.8936, 0.6694, 0.0152], ["O", 0.7441, 0.3023, 0.7629], ["La", 0.6742, 0.8966, 0.8825], ["Zr", 0.1701, 0.2458, 0.8863], ["O", 0.5838, 0.717, 0.9327], ["La", 0.1183, 0.7276, 0.8358], ["O", 0.4384, 0.8022, 0.5875], ["La", 0.6164, 0.4388, 0.6213], ["O", 0.0712, 0.0, 0.5803], ["La", 0.2048, 0.5502, 0.3579], ["O", 0.1811, 0.9257, 0.1338], ["O", 0.4763, 0.9961, 0.3395], ["La", 0.2975, 0.9454, 0.9528], ["O", 0.2097, 0.4162, 0.5098], ["O", 0.1665, 0.1364, 0.0214], ["O", 0.3538, 0.0841, 0.586], ["O", 0.9337, 0.7465, 0.3003], ["O", 0.3411, 0.1954, 0.8516], ["O", 0.8514, 0.5048, 0.9734], ["Zr", 0.1818, 0.5228, 0.6459], ["O", 0.7799, 0.6737, 0.1409], ["O", 0.4195, 0.2009, 0.1971], ["O", 0.6766, 0.8, 0.6958], ["La", 0.5709, 0.7226, 0.1309], ["Zr", 0.0049, 0.9916, 0.7499], ["La", 0.3861, 0.4082, 0.8355], ["O", 0.118, 0.4194, 0.2352], ["O", 0.9669, 0.8164, 0.6963], ["O", 0.22, 0.3752, 0.0064], ["O", 0.9471, 0.8294, 0.0786], ["Zr", 0.5, 0.5387, 0.358]]}, "structure_after_r2scan": {"lattice_angstrom": [[11.705, 0.241, -0.04], [0.241, 11.545, 0.256], [-0.04, 0.256, 11.9]], "sites_fractional": [["O", 0.1707, 0.3798, 0.7553], ["La", 0.9779, 0.3948, 0.0837], ["La", 0.6692, 0.516, 0.9039], ["La", 0.7876, 0.6024, 0.3511], ["O", 0.7346, 0.0139, 0.2711], ["O", 0.4304, 0.6849, 0.287], ["Zr", 0.6948, 0.2519, 0.4237], ["La", 0.2671, 0.5678, 0.0714], ["La", 0.3281, 0.8559, 0.2731], ["Zr", 0.8053, 0.8672, 0.2122], ["O", 0.6548, 0.322, 0.9859], ["O", 0.78, 0.5588, 0.7246], ["La", 0.0483, 0.0627, 0.3864], ["La", 0.9695, 0.3571, 0.3999], ["O", 0.3666, 0.4564, 0.2545], ["O", 0.8097, 0.7211, 0.5248], ["O", 0.9912, 0.5538, 0.4165], ["O", 0.2915, 0.7357, 0.957], ["La", 0.0086, 0.0444, 0.0312], ["O", 0.084, 0.9217, 0.8843], ["La", 0.2738, 0.9025, 0.5668], ["La", 0.0124, 0.7392, 0.4982], ["O", 0.8527, 0.3485, 0.2275], ["O", 0.4702, 0.9313, 0.843], ["O", 0.1336, 0.8753, 0.3755], ["Zr", 0.7581, 0.2052, 0.8984], ["O", 0.2532, 0.8475, 0.7414], ["O", 0.7736, 0.3965, 0.4706], ["O", 0.4351, 0.8958, 0.1179], ["La", 0.9404, 0.4068, 0.7458], ["O", 0.9438, 0.9877, 0.2299], ["O", 0.6843, 0.8928, 0.0837], ["Zr", 0.0661, 0.8192, 0.2153], ["O", 0.613, 0.5277, 0.2343], ["O", 0.6046, 0.1507, 0.523], ["O", 0.9943, 0.2863, 0.9211], ["La", 0.422, 0.1773, 0.4181], ["O", 0.1849, 0.6899, 0.2235], ["O", 0.4963, 0.3213, 0.6931], ["O", 0.5326, 0.5438, 0.7605], ["Zr", 0.8366, 0.1644, 0.2221], ["La", 0.6081, 0.8163, 0.4922], ["O", 0.2058, 0.1806, 0.3852], ["O", 0.5387, 0.3603, 0.4159], ["O", 0.635, 0.1043, 0.8672], ["La", 0.1853, 0.2226, 0.6134], ["O", 0.2001, 0.6608, 0.5214], ["O", 0.0069, 0.3158, 0.5879], ["La", 0.4896, 0.1242, 0.7258], ["O", 0.8475, 0.7567, 0.8698], ["O", 0.0628, 0.6191, 0.0097], ["Zr", 0.8214, 0.7238, 0.6976], ["O", 0.8609, 0.1728, 0.3987], ["O", 0.5963, 0.6014, 0.4713], ["O", 0.6612, 0.2223, 0.2602], ["O", 0.6779, 0.7826, 0.3051], ["O", 0.0314, 0.5946, 0.6863], ["O", 0.1089, 0.1361, 0.7796], ["La", 0.2219, 0.2448, 0.1846], ["O", 0.8761, 0.0637, 0.8323], ["O", 0.0206, 0.1897, 0.1965], ["O", 0.4543, 0.4917, 0.006], ["O", 0.8233, 0.1435, 0.0548], ["O", 0.2847, 0.5876, 0.761], ["La", 0.5376, 0.3568, 0.1434], ["La", 0.4416, 0.7333, 0.7799], ["La", 0.5591, 0.0369, 0.187], ["Zr", 0.8972, 0.6776, 0.0135], ["O", 0.7612, 0.3274, 0.773], ["La", 0.6743, 0.8999, 0.8843], ["Zr", 0.1716, 0.2513, 0.8927], ["O", 0.5987, 0.7104, 0.936], ["La", 0.122, 0.7288, 0.8317], ["O", 0.4434, 0.8026, 0.5856], ["La", 0.6323, 0.4452, 0.6217], ["O", 0.0834, 0.0292, 0.5825], ["La", 0.2028, 0.5318, 0.3583], ["O", 0.1752, 0.9261, 0.1407], ["O", 0.4588, 0.9813, 0.3563], ["La", 0.3011, 0.941, 0.955], ["O", 0.2405, 0.4139, 0.5256], ["O", 0.193, 0.1279, 0.018], ["O", 0.3502, 0.0893, 0.5835], ["O", 0.9257, 0.7669, 0.3133], ["O", 0.3352, 0.2082, 0.831], ["O", 0.8585, 0.5151, 0.9666], ["Zr", 0.1874, 0.5277, 0.6414], ["O", 0.792, 0.6708, 0.1461], ["O", 0.4217, 0.1974, 0.2033], ["O", 0.6765, 0.8178, 0.6959], ["La", 0.5739, 0.7206, 0.128], ["Zr", 0.0095, 0.0004, 0.7453], ["La", 0.3928, 0.4106, 0.829], ["O", 0.1108, 0.4162, 0.2377], ["O", 0.9682, 0.8337, 0.6824], ["O", 0.2142, 0.3747, 0.0095], ["O", 0.9455, 0.8342, 0.0865], ["Zr", 0.4994, 0.5302, 0.3517]]}, "run_times": ["r²SCAN and HSE06 on the channel in our DFT code, 2 runs (3 to 12 atoms): 22 to 28 s each on 16 vCPUs (AMD EPYC, Intel Xeon).", "melt, quench and vibrations of the glass with PET-MAD, 6 runs (98 atoms): 1,840 to 1,894 s each on 4 vCPUs (AMD EPYC).", "r²SCAN relaxation of the glass in our DFT code, 6 runs (98 atoms): 285 to 915 s each on 16 vCPUs (AMD EPYC, Intel Xeon).", "levels of the glass in our DFT code, once with HSE06 and twice with dielectric-dependent PBE0, 6 runs (98 atoms): 290 to 583 s each on 16 vCPUs (AMD EPYC).", "melt and quench of the film with PET-MAD, 16 runs (118 atoms): 759 to 1,712 s each on 4 vCPUs (AMD EPYC, Intel Xeon).", "relaxation of the sheet on the film with PET-MAD and D3, 16 runs (154 atoms): 319 to 630 s each on 4 vCPUs (AMD EPYC, Intel Xeon).", "r²SCAN+rVV10 relaxation of the stack in our DFT code, 16 runs (154 atoms): 95 to 404 s each on 16 vCPUs (AMD EPYC, Intel Xeon)."]}